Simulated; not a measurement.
{"formula": "FeNi5Zn4", "space_group": "P4/mmm", "property": "orbital make-up of the electronic states", "method": {"name": "r²SCAN, with Löwdin's projections of the states", "program": "our DFT code", "known_error": "In our tests on 61 crystals, our DFT code and VASP agreed within 0.05 eV on a centre and 1 point on a share nine times in ten, but another choice of orbitals often changes a share by 10 to 60% of itself, and typically moves a centre by 0.1 eV, or by 0.3 for an early metal's d and 0.7 for a metal's p."}, "notes": ["Our DFT code projects the states on free atoms' orbitals, made orthogonal by Löwdin's method, and our own script averages over energy, so counts and shares are approximate.", "A shell's centre is the mean energy of the middle 80% of its filled states, over all its element's atoms, and its marks are the means around their 10% and 90% points. Its count includes its share of the bonds, so a formally empty shell has one too.", "In our tests against measurement (in arXiv:1505.05245 and arXiv:2007.11150), r²SCAN put the d states of Zn and Cd 1.6 to 3.2 eV too high.", "Energies are from the Fermi level, and states are counted down to −12 eV, or −17 for Zn 3d. A shell may have gaps between its marks, so its centre is a mean and needn't be a level. Weight in a distant band can pull a mark far out, and the centre too.", "Densities of states are of both spins, and are converged to about 5%, except beside narrow peaks and in dips. Those at the Fermi level are averaged over about 0.1 eV, so beside a steep edge they take in its tail.", "The rest of the states lies in shells that aren't named, such as most elements' outer s, or in no orbital, as between the atoms. Most metals' empty p shells aren't projected on, so their neighbours' counts and shares take in part of that weight.", "The remaining notes are on the crystal's structure and ground state.", "r²SCAN puts the magnetic metals Cr, Fe and Co too low in energy beside many of their compounds, so one that has been made can seem unstable, most of all where that element is among its competing phases.", "r²SCAN can give a metal moments that are too large, or that the real one lacks, and can choose the wrong order."], "caution": "The crystal's structure or ground state is in some doubt; see the notes after the results.", "structure": {"cell": {"a": 2.68, "c": 16.084}, "sites": [["Fe", "1a", 0, 0, 0], ["Ni", "1d", 0.5, 0.5, 0.5], ["Ni", "2h", 0.5, 0.5, 0.0971], ["Ni", "2h", 0.5, 0.5, 0.3001], ["Zn", "2g", 0, 0, 0.2003], ["Zn", "2g", 0, 0, 0.4002]], "relaxed_in": "r²SCAN", "starting_structure": "a calculated one from the Alexandria database"}, "values": {"filled_shells": {"Fe 3d": {"electrons_per_atom": 6.6, "centre_eV": -3.61, "lower_mark_eV": -5.3, "upper_mark_eV": -1.3}, "Ni 3d": {"electrons_per_atom": 9.0, "centre_eV": -1.97, "lower_mark_eV": -3.7, "upper_mark_eV": -0.9}, "Zn 3d": {"electrons_per_atom": 10.0, "centre_eV": -7.46, "lower_mark_eV": -8.0, "upper_mark_eV": -6.8}}, "states_at_the_fermi_level_per_eV_per_atom": 0.35, "mean_states_per_eV_per_atom_in_ranges_from_the_fermi_level": {"−1.5 to 0 eV": 1.23, "−0.3 to 0 eV": 0.41, "0 to 0.3 eV": 0.47, "0 to 1.5 eV": 0.51}, "shares_at_the_fermi_level_percent": {"Ni 3d": 48, "Fe 3d": 20, "Zn 3d": 1, "the rest": 31}, "states_at_the_fermi_level_per_eV_per_atom_of_its_element": {"Fe 3d": 0.69, "Ni 3d": 0.33, "Zn 3d": 0.009}}, "ground_state": {"method": "r²SCAN", "program": "our DFT code", "energy_above_hull_meV_per_atom": 14, "magnetic_order": "ferromagnetic", "kind_of_order_is_decided_in_this_method": false}, "notes_on_the_results": {"notes": ["Within 1.5 eV of the Fermi level the density of states, per eV and atom and averaged over about 0.1 eV, is highest (2.60) at −1.15 eV. It stays above half of that from −2.68 to −0.88 eV, which reaches beyond those 1.5 eV. Within 1.5 eV of the Fermi level it is lowest (0.35) at the Fermi level.", "The remaining notes are on the crystal's structure and ground state.", "The magnetic order is undecided, since the lowest states are too close to rank with confidence."]}, "run_times": {"this_property": ["Our DFT code, r²SCAN single point with density of states (10 atoms, 507 k-points, 2,304-point k-mesh for the density of states, spin-polarised): 46 s on 16 vCPUs (AMD EPYC)."]}}